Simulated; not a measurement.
{"formula": "KAuS", "space_group": "Cmcm", "property": "spin–orbit splittings at the band edges", "method": {"name": "r²SCAN with spin–orbit coupling", "program": "dft", "known_error": "In our tests on 11 semiconductors with no atom heavier than tellurium, r²SCAN's split-off energies were typically 5% under the measured ones (in Carrier and Wei, arXiv:cond-mat/0403409), while its gaps are usually too narrow, and its spin splittings have had only one test against measurement (Sakano et al., arXiv:1205.3005)."}, "notes": ["The bands, and so the gap, were made self-consistent with spin–orbit coupling, with no atom moved.", "The crystal has an inversion, which with time reversal keeps every level twofold, so no band's spins are split.", "Coordinates of k are in the reciprocal axes of the conventional cell.", "The remaining notes are on the crystal's structure and ground state.", "The gap in r²SCAN+rVV10 is typically 20 to 30% too narrow, by our tests.", "With spin–orbit coupling a gap in r²SCAN+rVV10 is usually too narrow, so it needn't be nearer the real one than the gap without."], "caution": "The crystal's structure or ground state is in some doubt; see the notes after the results.", "values": {"r²SCAN_gap_without_the_coupling_eV": 2.42, "r²SCAN_gap_with_the_coupling_eV": 2.26, "valence_top_at": "zone-boundary point k = (0, 1, 0)", "conduction_bottom_at": "near k = (0.01, 0.06, 0)", "valence_spin_splitting_meV": 0, "valence_spin_splitting_coefficient_α_eV_Å": 0, "conduction_spin_splitting_meV": 0, "conduction_spin_splitting_coefficient_α_eV_Å": 0}, "structure": {"cell": {"a": 6.237, "b": 7.841, "c": 6.446}, "sites": [["K", "4c", 0, 0.3723, 0.25], ["Au", "4a", 0, 0, 0], ["S", "4c", 0, 0.7872, 0.25]], "relaxed_in": "r²SCAN+rVV10", "starting_structure": "a measured one from the Crystallography Open Database"}, "ground_state": {"method": "r²SCAN+rVV10", "program": "dft", "energy_above_hull_meV_per_atom": 0, "magnetic_order": "none"}, "notes_on_the_results": {"notes": ["Without the coupling, neither edge is a threefold level that lies clear of the other bands, so no split-off energy is given.", "The remaining notes are on the crystal's structure and ground state.", "Only estimates put some other structures of this formula higher, so one may still be lower. They rest partly on a stored DFT result in the DFT code's r²SCAN, shifted by a fit to the scale of the DFT code's r²SCAN+rVV10, and partly on a structure that a learned potential relaxed, and DFT didn't."]}, "run_times": {"this_property": ["r²SCAN single point, 2 runs (6 atoms): 5 s (60 k-points) and 7 s (240 k-points) on 4 vCPUs (AMD EPYC).", "r²SCAN single point with band energies, 3 runs (6 atoms, 60 k-points): from 5 s (bands at 10 k-points) to 11 s (bands at 79 k-points) on 4 vCPUs (AMD EPYC), summing to 22 s.", "r²SCAN+SOC single point with band energies (6 atoms, 60 k-points, with a search for the band edges over many further k-points): 8 s on 16 vCPUs (AMD EPYC).", "Together these used 4.4 vCPU-minutes."]}}